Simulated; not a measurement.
{"material": "amorphous SiO₂/largely crystalline HfO₂ with an oxide layer of 50% Sm and 50% Ti", "family": "dipole layers between amorphous silica and largely crystalline hafnia", "design": {"dopant": "Ti", "codopant": "Sm", "share": 50}, "added_cations_1e14_per_cm2": {"Sm": 3.63, "Ti": 3.63}, "method": "Learned potentials made this structure. NEP89 quenched the two films, and PET-MAD relaxed them, and then, with every mass set to 25 u, melted the middle of the stack at 5000 K, held it at 3200 K for 4.5 ps, cooled it to 1400 K in 9 ps and then to 100 K, and relaxed it. r²SCAN in our DFT code at 500 eV (PAW, Γ point, dipole correction) then relaxed it for up to 12 steps, towards 0.12 eV/Å. Atoms tagged 0 stayed where the potentials put them, and those tagged 2 moved as one body. The undoped stacks' and crystalline oxides' values were calculated beforehand in our DFT code, with the same PAW files. A threshold shift is the vacuum step of a blank, which is the same stack with a layer of HfO₂, less this stack's. The learned potential is poor for open 4f shells, so it melted Y in place of Sm, and only the DFT relaxation tells the two apart. There Sm is trivalent, with its 4f electrons held in the core, so their levels are left out of the gap.", "check_against_measurements": "This method missed its check: for six elements, differences between mean shifts were 0.32 V off, where 0.25 was allowed and predicting no change gives 0.44. That supports a large change's direction, and not its size. The other quantities are unchecked. No measured shift was compared for Sm. Measured with Ti alone, in other stacks: about +0.25 V for 1 nm of its oxide (Maeng et al., Applied Physics Letters 96, 082905, 2010).", "limits": "There is no silicon channel, gate metal or fixed charge, and the layer was put at the interface by hand. The potentials have no explicit long-range electrostatics. PET-MAD's energies favour large dipoles more than r²SCAN's do, so it probably exaggerates differences between layers. The slab's free faces can set its gap. The melt's height is fixed by an assumed volume for each oxide, which the added thickness mostly repeats.", "note": "This is one small glass. Its step scatters from glass to glass by 0.6 to 1.2 V, depending on the layer, so only the mean of many is a prediction. A state's shares are as our DFT code divides it among the atoms, and another division would give other shares.", "caution": "Some of these results are doubtful; see the notes after them.", "zero_of_the_shifts": "The blank only adds HfO₂ to HfO₂, which should shift nothing, yet its vacuum step lies 0.26 ± 0.05 V from that of the stack with no layer, for an unknown cause. So the zero of these shifts is unsure by about that much, and those from the blank were mostly more negative than the measured ones. This layer's mean shift is negative from the blank and positive from the stack with no layer, so the calculation doesn't show which way it moves a threshold.", "threshold_shift_of_all_cells_V": {"mean": -0.202, "standard_error": 0.065, "cells": 126, "mean_from_the_stack_with_no_layer": 0.062}, "r2SCAN": {"vacuum_step_hafnia_less_silica_eV": -0.406, "slab_gap_eV": 2.846, "highest_filled_state_shares": {"O": 0.95, "Si": 0.0, "Hf": 0.05, "Ti": 0.0, "Sm": 0.0}, "lowest_empty_state_shares": {"O": 0.19, "Si": 0.02, "Hf": 0.0, "Ti": 0.78, "Sm": 0.01}, "threshold_shift_V": -0.889, "largest_force_left_eV_per_angstrom": 0.108, "dopants": {"Sm": {"effective_coordination_number": 5.61, "oxygen_bond_angstrom": 2.338, "share_of_its_oxygens_on_Si": 0.68, "share_of_its_oxygens_on_Hf": 0.32}, "Ti": {"effective_coordination_number": 4.31, "oxygen_bond_angstrom": 1.885, "share_of_its_oxygens_on_Si": 0.35, "share_of_its_oxygens_on_Hf": 0.41}}, "Si_O_Si_bridges": 38, "oxygens_on_one_Si": 20, "O_O_bonds": 0}, "structure_from_the_learned_potentials": {"cell_angstrom": [10.5, 10.5, 29.0], "elements": "O O Si O O O O Si O O O Si O O O Si O Si Si O O O O O O O Si O Si Si O O O Si O O Si O Si O Si O O O O Si O O Si O Si O O O O Si O O Si O O Si Si O O Si Si O Si Si O O O O Hf O O O O O O O O O Hf Hf O Hf Hf O O Hf O Hf O O O Hf O Hf Hf O O O O O O Hf Hf O O O Hf Hf O O Hf O Hf O O Hf O O O Hf O O O O Hf Hf O Hf O O O Hf O O O O Hf Hf O O Ti Ti Sm O O Sm Ti O Sm O Ti O O O Sm O O O O O", "tags": "1000100110000110010010110010011010101111100110011111001110000100111100112212111222122212111221121121212122212211121212112222122111122211211121211111111111111111111111", "positions_angstrom": [[6.332, 8.926, 9.937], [10.329, 9.98, 5.474], [3.38, 1.358, 6.177], [6.757, 5.049, 8.371], [0.849, 9.448, 9.954], [6.169, 8.656, 5.674], [4.841, 9.188, 7.856], [3.827, 7.658, 14.249], [9.831, 5.395, 17.762], [3.032, 5.545, 5.249], [8.821, 7.913, 5.55], [7.364, 7.682, 6.217], [7.902, 3.769, 6.402], [8.305, 7.034, 10.248], [3.178, 2.305, 10.511], [0.332, 0.782, 6.292], [10.494, 8.426, 7.582], [4.159, 2.075, 9.205], [10.331, 9.633, 8.671], [9.469, 2.91, 8.398], [2.025, 4.55, 11.45], [4.723, 3.605, 8.998], [6.088, 5.012, 10.892], [5.108, 0.788, 9.586], [10.488, 4.592, 6.694], [1.016, 7.548, 5.283], [1.308, 5.726, 10.613], [3.54, 8.05, 5.911], [9.413, 3.357, 6.837], [6.066, 4.542, 16.41], [6.553, 0.486, 15.364], [0.295, 0.471, 7.896], [2.156, 7.084, 10.385], [10.304, 8.426, 5.952], [4.84, 6.962, 13.259], [1.853, 0.997, 5.856], [2.159, 8.69, 10.711], [8.245, 5.821, 12.707], [2.987, 3.3, 11.786], [4.538, 2.014, 14.894], [1.667, 1.621, 17.498], [9.912, 2.078, 5.97], [6.963, 6.157, 5.914], [7.16, 2.851, 9.719], [0.908, 4.984, 9.221], [3.625, 4.202, 6.015], [1.872, 6.428, 7.414], [1.897, 9.022, 12.255], [7.711, 8.261, 9.362], [9.558, 8.87, 12.731], [6.167, 4.155, 9.582], [3.594, 9.248, 10.174], [3.558, 1.579, 7.784], [3.666, 2.724, 5.325], [7.044, 2.749, 13.886], [4.966, 9.666, 9.4], [2.333, 7.033, 14.116], [4.324, 0.111, 5.71], [2.386, 6.914, 5.93], [5.187, 4.408, 6.382], [7.48, 7.823, 7.817], [8.906, 5.878, 11.268], [4.714, 9.126, 6.255], [2.556, 3.998, 7.238], [7.321, 5.57, 16.293], [8.778, 2.933, 9.875], [6.195, 2.036, 15.072], [4.237, 3.995, 12.613], [6.7, 4.818, 6.759], [1.29, 4.928, 7.65], [9.053, 4.382, 10.608], [8.859, 9.499, 9.396], [6.26, 5.687, 23.687], [1.01, 8.441, 21.926], [4.533, 5.25, 19.527], [1.002, 5.714, 21.735], [2.515, 2.417, 13.075], [9.846, 3.473, 15.481], [7.996, 6.929, 18.832], [4.514, 8.443, 21.915], [4.512, 0.468, 21.73], [6.26, 0.437, 23.682], [9.595, 9.42, 20.124], [2.757, 5.689, 23.681], [9.762, 9.561, 22.224], [8.008, 1.724, 23.319], [2.742, 4.491, 19.99], [8.009, 6.973, 23.317], [0.921, 9.194, 19.309], [3.005, 1.47, 18.346], [0.424, 0.615, 18.077], [4.51, 1.726, 23.313], [4.508, 3.192, 21.924], [4.333, 0.26, 19.278], [6.326, 4.603, 20.15], [9.76, 8.126, 23.751], [7.238, 8.492, 16.992], [5.659, 9.236, 15.932], [6.258, 8.129, 23.738], [3.01, 7.379, 17.461], [4.51, 6.978, 23.308], [10.431, 6.18, 15.298], [6.258, 2.878, 23.748], [5.145, 4.771, 17.697], [1.006, 3.189, 21.924], [9.757, 5.684, 23.687], [8.016, 8.438, 21.926], [7.953, 9.004, 18.891], [9.755, 4.308, 22.217], [9.756, 2.876, 23.744], [1.968, 5.669, 17.385], [9.921, 4.532, 20.178], [8.17, 5.081, 19.497], [2.756, 4.309, 22.217], [9.792, 8.59, 17.731], [2.763, 8.128, 23.738], [0.447, 7.663, 13.796], [9.763, 0.436, 23.696], [0.187, 9.842, 16.309], [1.295, 7.256, 19.371], [2.757, 2.878, 23.744], [2.763, 9.561, 22.213], [8.015, 0.462, 21.739], [4.511, 5.713, 21.731], [4.168, 7.072, 18.983], [1.008, 1.725, 23.316], [2.764, 0.437, 23.68], [2.144, 4.124, 15.181], [1.829, 8.972, 17.413], [6.408, 9.82, 20.007], [7.373, 1.476, 19.888], [6.26, 4.31, 22.218], [8.006, 3.185, 21.924], [1.007, 6.975, 23.315], [8.11, 0.51, 18.335], [8.146, 3.093, 18.903], [8.007, 5.712, 21.735], [1.037, 5.343, 19.26], [5.554, 1.831, 19.518], [2.736, 9.71, 20.057], [1.005, 0.466, 21.735], [1.168, 9.253, 14.716], [6.266, 9.561, 22.213], [8.804, 6.918, 16.705], [4.72, 9.749, 17.61], [0.894, 3.088, 17.611], [3.652, 3.547, 14.385], [0.653, 4.649, 16.122], [2.41, 0.27, 13.815], [6.905, 8.636, 14.296], [8.242, 0.46, 12.805], [6.116, 5.312, 12.985], [8.312, 9.601, 14.165], [0.31, 0.895, 12.837], [9.186, 2.209, 17.236], [5.116, 4.62, 15.054], [9.706, 0.067, 11.766], [4.047, 9.318, 14.355], [1.671, 1.027, 15.955], [9.371, 1.711, 10.75], [9.197, 2.302, 13.743], [9.417, 8.389, 15.233], [9.286, 0.614, 15.412], [0.032, 6.274, 11.525], [4.302, 7.45, 15.889], [6.628, 2.961, 16.398]]}, "structure_after_r2SCAN": {"cell_angstrom": [10.5, 10.5, 29.0], "elements": "O O Si O O O O Si O O O Si O O O Si O Si Si O O O O O O O Si O Si Si O O O Si O O Si O Si O Si O O O O Si O O Si O Si O O O O Si O O Si O O Si Si O O Si Si O Si Si O O O O Hf O O O O O O O O O Hf Hf O Hf Hf O O Hf O Hf O O O Hf O Hf Hf O O O O O O Hf Hf O O O Hf Hf O O Hf O Hf O O Hf O O O Hf O O O O Hf Hf O Hf O O O Hf O O O O Hf Hf O O Ti Ti Sm O O Sm Ti O Sm O Ti O O O Sm O O O O O", "tags": "1000100110000110010010110010011010101111100110011111001110000100111100112212111222122212111221121121212122212211121212112222122111122211211121211111111111111111111111", "positions_angstrom": [[6.322, 8.932, 9.938], [10.329, 9.98, 5.474], [3.38, 1.358, 6.177], [6.757, 5.049, 8.371], [0.851, 9.42, 9.912], [6.169, 8.656, 5.674], [4.841, 9.188, 7.856], [3.498, 7.449, 14.083], [9.53, 5.13, 17.482], [3.032, 5.545, 5.249], [8.821, 7.913, 5.55], [7.364, 7.682, 6.217], [7.902, 3.769, 6.402], [8.264, 7.021, 10.211], [3.044, 2.28, 10.37], [0.332, 0.782, 6.292], [10.494, 8.426, 7.582], [4.149, 2.075, 9.189], [10.331, 9.633, 8.671], [9.469, 2.91, 8.398], [1.955, 4.56, 11.379], [4.723, 3.605, 8.998], [6.131, 5.008, 10.884], [5.092, 0.789, 9.598], [10.488, 4.592, 6.694], [1.016, 7.548, 5.283], [1.264, 5.735, 10.552], [3.54, 8.05, 5.911], [9.413, 3.357, 6.837], [5.816, 4.29, 16.207], [6.291, 0.244, 15.033], [0.295, 0.471, 7.896], [2.133, 7.052, 10.242], [10.304, 8.426, 5.952], [4.467, 6.781, 13.034], [1.853, 0.997, 5.856], [2.151, 8.635, 10.646], [8.273, 5.858, 12.714], [2.841, 3.244, 11.655], [4.258, 1.791, 14.654], [1.294, 1.41, 17.337], [9.912, 2.078, 5.97], [6.963, 6.157, 5.914], [7.137, 2.838, 9.67], [0.825, 4.981, 9.185], [3.625, 4.202, 6.015], [1.872, 6.428, 7.414], [1.846, 8.876, 12.174], [7.681, 8.256, 9.356], [9.327, 8.69, 12.511], [6.162, 4.152, 9.574], [3.58, 9.23, 10.144], [3.558, 1.579, 7.784], [3.666, 2.724, 5.325], [6.749, 2.559, 13.616], [4.952, 9.67, 9.399], [2.01, 6.817, 14.005], [4.324, 0.111, 5.71], [2.386, 6.914, 5.93], [5.187, 4.408, 6.382], [7.48, 7.823, 7.817], [8.852, 5.88, 11.239], [4.714, 9.126, 6.255], [2.556, 3.998, 7.238], [7.052, 5.314, 15.947], [8.748, 2.938, 9.854], [5.919, 1.801, 14.78], [4.128, 3.813, 12.483], [6.7, 4.818, 6.759], [1.29, 4.928, 7.65], [9.002, 4.38, 10.61], [8.855, 9.5, 9.413], [5.857, 5.396, 23.422], [0.607, 8.15, 21.661], [4.136, 4.989, 19.286], [0.598, 5.422, 21.47], [2.219, 2.374, 12.872], [9.62, 3.295, 15.158], [7.67, 6.662, 18.548], [4.11, 8.152, 21.65], [4.109, 0.176, 21.465], [5.857, 0.146, 23.417], [9.206, 9.134, 19.872], [2.354, 5.397, 23.416], [9.359, 9.27, 21.959], [7.605, 1.433, 23.054], [2.351, 4.217, 19.741], [7.606, 6.682, 23.052], [0.548, 8.931, 19.067], [2.632, 1.257, 18.182], [0.059, 0.385, 17.882], [4.107, 1.434, 23.048], [4.105, 2.9, 21.659], [3.968, 0.021, 19.064], [5.916, 4.353, 19.929], [9.356, 7.834, 23.486], [6.916, 8.234, 16.731], [5.35, 9.017, 15.716], [5.854, 7.837, 23.473], [2.644, 7.128, 17.239], [4.106, 6.686, 23.043], [10.156, 6.007, 15.135], [5.854, 2.587, 23.483], [4.968, 4.522, 17.525], [0.602, 2.897, 21.658], [9.354, 5.392, 23.422], [7.612, 8.146, 21.661], [7.576, 8.751, 18.645], [9.352, 4.016, 21.952], [9.353, 2.585, 23.479], [1.686, 5.399, 17.194], [9.505, 4.271, 19.918], [7.742, 4.837, 19.28], [2.353, 4.018, 21.952], [9.452, 8.353, 17.49], [2.36, 7.836, 23.473], [0.125, 7.426, 13.638], [9.36, 0.144, 23.431], [-0.148, 9.626, 16.079], [0.933, 6.991, 19.097], [2.354, 2.586, 23.479], [2.36, 9.269, 21.948], [7.612, 0.171, 21.474], [4.108, 5.422, 21.466], [3.834, 6.814, 18.733], [0.605, 1.433, 23.051], [2.361, 0.145, 23.415], [1.893, 3.914, 15.031], [1.487, 8.736, 17.18], [6.014, 9.535, 19.754], [7.006, 1.227, 19.642], [5.856, 4.018, 21.953], [7.603, 2.893, 21.659], [0.603, 6.684, 23.05], [7.726, 0.247, 18.091], [7.718, 2.863, 18.669], [7.604, 5.421, 21.47], [0.646, 5.071, 19.035], [5.194, 1.586, 19.301], [2.373, 9.425, 19.797], [0.602, 0.175, 21.47], [0.856, 9.045, 14.51], [5.863, 9.269, 21.948], [8.52, 6.695, 16.464], [4.434, 9.623, 17.349], [0.542, 2.885, 17.418], [3.388, 3.379, 14.219], [0.354, 4.432, 15.923], [2.203, 0.154, 13.706], [6.611, 8.404, 14.037], [7.972, 0.25, 12.524], [6.023, 5.295, 13.03], [7.974, 9.452, 13.965], [0.085, 0.62, 12.701], [8.794, 2.012, 16.924], [4.817, 4.412, 14.918], [9.493, -0.187, 11.617], [3.792, 9.089, 14.208], [1.317, 0.834, 15.795], [9.288, 1.764, 10.799], [8.973, 2.25, 13.266], [9.078, 8.186, 14.992], [8.959, 0.369, 15.155], [-0.01, 6.286, 11.465], [4.009, 7.216, 15.708], [6.362, 2.7, 16.131]]}, "notes_on_the_results": {"known_limit": "Where our DFT code holds a lanthanide's 4f shell in the core, it uses pslibrary's PAW files with an added f projector. That projector was set by agreement with VASP, so a repeat in VASP isn't wholly independent. "}, "run_times": ["melt and quench of 2 cells with the learned potential PET-MAD, 64 runs (166 atoms): 2,433 to 7,972 s each on 4 vCPUs (AMD EPYC, Intel Xeon).", "r²SCAN relaxation in our DFT code, 128 runs (166 atoms): 126 to 1,040 s each on 16 vCPUs (AMD EPYC, Intel Xeon).", "HSE06 single point in our DFT code, 4 runs (166 atoms): 474 to 921 s each on 16 vCPUs (AMD EPYC)."]}